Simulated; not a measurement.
{"material": "amorphous Ge₂₈Sb₁₆Te₂₉Se₂₇", "nominal_atomic_percent": {"Ge": 28.0, "Sb": 16.0, "Se": 27.0, "Te": 29.0}, "how_its_cells_were_made": "A learned potential (a NEP) cooled 6 melts of about 100 atoms (starting temperature 1200 K) at 0.7 K/ps, under 0.3 GPa, and another, PET-MAD, annealed them. VASP, in r²SCAN+rVV10 without spin, then relaxed each glass's atoms and volume at 0 K. The melts were cooled under a load, which was chosen to bring six trial glasses near their measured densities. So fast a quench leaves more disorder than a real glass has, and the composition may really crystallise or unmix.", "cell": "Number 4 of 6. One cell's values scatter about the glass's.", "atoms_in_the_cell": {"Ge": 28, "Sb": 16, "Se": 27, "Te": 29}, "structure": {"method": "A learned potential's quench, last relaxed in r²SCAN+rVV10 by our DFT code.", "cubic_cell_side_angstrom": 14.547, "positions_angstrom": {"Ge": [[8.3, 11.33, 11.57], [11.01, 3.8, 14.11], [4.1, 5.19, 2.68], [2.7, 5.94, 0.47], [10.23, 9.73, 6.34], [12.47, 1.12, 9.29], [5.86, 4.27, 7.56], [10.58, 6.47, 7.14], [12.5, 7.05, 14.14], [1.98, 12.39, 12.72], [4.94, 3.53, 13.8], [4.12, 6.38, 11.78], [0.24, 7.06, 11.42], [8.13, 0.18, 4.29], [14.21, 0.26, 2.1], [2.2, 0.63, 2.58], [10.67, 6.33, 2.86], [11.45, 9.02, 11.0], [10.79, 13.71, 6.85], [3.41, 11.69, 2.08], [3.71, 7.52, 4.15], [14.21, 4.22, 2.53], [6.92, 6.12, 4.52], [0.93, 13.43, 9.38], [14.48, 11.29, 1.25], [4.13, 5.87, 8.6], [2.15, 7.15, 7.68], [14.4, 9.69, 4.55]], "Sb": [[5.45, 13.47, 11.22], [8.36, 3.37, 11.56], [11.56, 5.09, 11.39], [5.47, 0.24, 3.83], [10.89, 2.25, 3.13], [13.25, 10.2, 8.34], [3.87, 10.49, 8.97], [9.1, 10.87, 4.13], [14.53, 1.67, 5.83], [10.99, 12.02, 2.22], [8.77, 2.58, 8.75], [6.26, 10.09, 3.19], [6.13, 14.45, 0.98], [14.31, 4.46, 9.07], [1.74, 1.08, 10.68], [10.07, 10.04, 0.03]], "Se": [[13.47, 8.88, 12.65], [14.08, 11.44, 6.26], [11.99, 8.22, 5.9], [12.57, 6.64, 9.47], [13.57, 13.28, 0.29], [2.47, 7.57, 13.06], [13.75, 14.22, 7.8], [5.75, 5.77, 13.39], [9.2, 2.13, 5.15], [3.86, 9.14, 2.27], [0.43, 5.73, 6.85], [6.24, 6.41, 2.28], [0.88, 11.72, 3.37], [2.93, 12.8, 8.22], [5.72, 4.13, 5.15], [14.16, 11.75, 10.4], [8.51, 13.02, 5.97], [7.84, 5.17, 8.44], [7.63, 13.4, 12.62], [3.06, 4.72, 10.46], [1.76, 10.6, 14.44], [13.76, 5.22, 12.86], [10.66, 11.36, 11.84], [12.2, 3.17, 8.08], [5.24, 7.52, 10.0], [9.25, 5.73, 4.86], [10.81, 11.44, 7.98]], "Te": [[1.47, 8.96, 9.49], [9.28, 4.36, 1.47], [2.34, 9.04, 5.87], [9.15, 14.44, 1.88], [3.69, 14.3, 13.73], [5.77, 8.02, 5.87], [8.94, 8.51, 2.22], [12.62, 14.52, 4.17], [5.99, 11.56, 0.8], [4.78, 12.17, 4.7], [8.79, 8.33, 7.94], [9.96, 1.58, 13.05], [7.54, 9.34, 13.01], [5.61, 2.87, 1.66], [9.91, 7.17, 12.42], [5.8, 2.23, 11.69], [12.6, 9.54, 1.89], [2.33, 3.57, 13.87], [1.94, 2.44, 8.22], [0.32, 6.59, 1.61], [4.17, 10.92, 11.8], [1.67, 3.04, 3.73], [13.32, 2.5, 0.72], [10.16, 14.43, 9.46], [6.13, 1.68, 8.06], [13.65, 1.52, 11.57], [2.13, 14.49, 5.2], [7.18, 11.8, 9.28], [12.49, 4.36, 4.49]]}}, "density": {"method": "The volume that VASP's r²SCAN+rVV10 gave after the learned potential's quench.", "known_error": "It was about 4% under the measured density in 32 chalcogenide glasses and films.", "g_per_cm3": 5.29}, "thermal_conductivity": {"method": "Calculated by the harmonic theory of Allen and Feldman, in r²SCAN+rVV10 without spin, by our plane-wave PAW DFT code. That relaxed the cell's atoms again at its volume, to 0.003 eV/Å, and found its force constants by perturbation theory, at 300 eV and Γ. They were interpolated to 4×4×4 wavevectors, with the long-ranged forces of the Born charges. A mode's diffusivity sums its couplings to the others by the heat flux, and we gave that sum's delta function a Gaussian's standard deviation of 0.34 meV, which is four spacings of the lower half of the modes. The modes have Bose–Einstein statistics, and the structure is frozen at every temperature. Anharmonicity, the long free paths of sound waves, any electrons' heat and a film's interfaces are left out.", "known_error": "It usually reads low, and it failed its check on changes. For about 35 chalcogenide glasses and films at room temperature, it gave a median of about 0.75 of the measured value, and 0.6 to 1.15 for eight in ten. Most bulk selenides read about 0.7, as did Ge₂Sb₂Te₅, the best-measured film, while one laboratory's films and two Te-rich glasses mostly read high. It followed the changes among bulk Ge–Ga–Se glasses, but among like tellurides it did worse than assuming none. Other temperatures are unchecked, and many such glasses soften or crystallise below 600 K.", "at_300_k_w_per_m_k": 0.165, "along_x_y_and_z_at_300_k_w_per_m_k": [0.182, 0.167, 0.147], "by_temperature_w_per_m_k": {"100 K": 0.152, "150 K": 0.16, "200 K": 0.163, "250 K": 0.164, "300 K": 0.165, "400 K": 0.166, "500 K": 0.167, "600 K": 0.167}}, "dielectric_response": {"method": "Perturbation theory in r²SCAN+rVV10 by our DFT code, on one shifted k-point, with the ions' part from the harmonic modes at Γ. One soft mode can dominate that part in a cell.", "known_error": "These weren't checked against measurements, and defect levels in a quenched cell's gap can inflate them. In 99 chalcogenide cells the electronic constant was a median 6% above that of a method in VASP, and the static one 9%. In this cell, the program warned that the k-points may be too few for this response.", "electronic_dielectric_constant": 15.0, "static_dielectric_constant": 31.2, "mean_born_charges_e": {"Ge": 2.28, "Sb": 3.0, "Se": -2.14, "Te": -1.87}}, "run_times": ["r²SCAN+rVV10 relaxation, perturbation theory with a field and Allen–Feldman sums in our DFT code (100 atoms): 1,066 s on 16 vCPUs (AMD EPYC)."]}